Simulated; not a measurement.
{"material": "amorphous SiO₂/largely crystalline HfO₂ with an oxide layer of 75% Sn and 25% Sc", "family": "dipole layers between amorphous silica and largely crystalline hafnia", "design": {"dopant": "Sc", "codopant": "Sn", "share": 75}, "added_cations_1e14_per_cm2": {"Sc": 1.81, "Sn": 5.44}, "method": "Learned potentials made this structure. NEP89 quenched the two films, and PET-MAD relaxed them, and then, with every mass set to 25 u, melted the middle of the stack at 5000 K, held it at 3200 K for 4.5 ps, cooled it to 1400 K in 9 ps and then to 100 K, and relaxed it. r²SCAN at 500 eV (PAW, Γ point, dipole correction) then relaxed it for up to 12 steps, towards 0.12 eV/Å. Atoms tagged 0 stayed where the potentials put them, and those tagged 2 moved as one body. The undoped stacks' and crystalline oxides' values were calculated beforehand in the DFT code, with the same PAW files. A threshold shift is the vacuum step of a blank, which is the same stack with a layer of HfO₂, less this stack's.", "check_against_measurements": "This method missed its check: for six elements, differences between mean shifts were 0.32 V off, where 0.25 was allowed and predicting no change gives 0.44. That supports a large change's direction, and not its size. The other quantities are unchecked. Measured with Sc alone, in other stacks: −0.05 V for a whole film of its oxide, with fixed charge taken out (Adachi et al., ECS Transactions 11(4), 157, 2007). No measured shift was compared for Sn.", "limits": "There is no silicon channel, gate metal or fixed charge, and the layer was put at the interface by hand. The potentials have no explicit long-range electrostatics. PET-MAD's energies favour large dipoles more than r²SCAN's do, so it probably exaggerates differences between layers. The slab's free faces can set its gap. The melt's height is fixed by an assumed volume for each oxide, which the added thickness mostly repeats.", "note": "This is one small glass. Its step scatters from glass to glass by 0.6 to 1.2 V, depending on the layer, so only the mean of many is a prediction. A state's shares are as the DFT code divides it among the atoms, and another division would give other shares.", "zero_of_the_shifts": "The blank only adds HfO₂ to HfO₂, which should shift nothing, yet its vacuum step lies 0.26 ± 0.05 V from that of the stack with no layer, for an unknown cause. So the zero of these shifts is unsure by about that much, and those from the blank were mostly more negative than the measured ones. This layer's mean shift is negative from the blank and positive from the stack with no layer, so the calculation doesn't show which way it moves a threshold.", "threshold_shift_of_all_cells_V": {"mean": -0.063, "standard_error": 0.071, "cells": 120, "mean_from_the_stack_with_no_layer": 0.221}, "r2SCAN": {"vacuum_step_hafnia_less_silica_eV": -1.6, "slab_gap_eV": 2.804, "highest_filled_state_shares": {"Si": 0.02, "O": 0.95, "Hf": 0.01, "Sn": 0.01, "Sc": 0.0}, "lowest_empty_state_shares": {"Si": 0.01, "O": 0.58, "Hf": 0.07, "Sn": 0.33, "Sc": 0.01}, "threshold_shift_V": 0.127, "largest_force_left_eV_per_angstrom": 0.085, "dopants": {"Sc": {"effective_coordination_number": 4.84, "oxygen_bond_angstrom": 2.06, "share_of_its_oxygens_on_Si": 0.55, "share_of_its_oxygens_on_Hf": 0.45}, "Sn": {"effective_coordination_number": 4.96, "oxygen_bond_angstrom": 2.036, "share_of_its_oxygens_on_Si": 0.09, "share_of_its_oxygens_on_Hf": 0.74}}, "Si_O_Si_bridges": 45, "oxygens_on_one_Si": 6, "O_O_bonds": 0}, "structure_from_the_learned_potentials": {"cell_angstrom": [10.5, 10.5, 29.0], "elements": "Si Si O O O O O Si O O Si O O O Si O O O Si O O Si Si O O O O Si O O O O Si O Si O Si O Si O O O O O Si O Si Si Si O O Si Si O O O O O O Si O O O O O Si O Si Si O Si O O O O Hf O Hf Hf Hf O O O O O O Hf Hf Hf O O O Hf Hf Hf O O O O O Hf O O O O Hf Hf O O Hf O Hf O O O Hf Hf O O O Hf Hf O O Hf O Hf Hf O Hf O Hf O O O O O O O O O O O O Sn O Sc Sc O O O Sn Sn O O O Sn O Sn O O O O O Sn O O", "tags": "00011101010000001100100100011011000111101101111110000000010110110001011022212212211211211212211211212222111122221212121212111122212211111111222211111111111111111111111", "positions_angstrom": [[7.484, 8.54, 6.137], [7.099, 0.85, 6.125], [1.597, 6.34, 5.794], [5.103, 3.021, 11.452], [5.193, 5.565, 11.792], [7.922, 1.87, 11.305], [4.735, 9.194, 8.803], [2.8, 8.802, 11.773], [6.748, 2.186, 5.259], [0.095, 0.648, 10.912], [2.865, 2.581, 6.262], [6.34, 3.605, 7.369], [8.898, 7.745, 6.184], [1.711, 3.65, 5.825], [1.023, 4.974, 6.436], [5.766, 0.5, 7.025], [2.852, 5.714, 12.709], [10.205, 8.305, 10.564], [5.43, 6.338, 5.9], [4.28, 2.982, 5.622], [7.353, 2.102, 16.361], [6.027, 9.98, 8.276], [9.657, 0.68, 7.956], [10.132, 3.271, 11.346], [5.428, 6.012, 7.515], [2.886, 7.628, 7.751], [1.308, 4.886, 8.038], [4.307, 6.498, 12.766], [1.375, 6.325, 10.442], [9.919, 5.189, 6.244], [6.567, 0.268, 9.585], [0.199, 5.571, 12.62], [6.574, 5.019, 8.152], [10.076, 2.051, 8.75], [5.82, 3.424, 5.829], [1.662, 2.862, 9.976], [7.128, 0.511, 11.082], [1.882, 4.262, 15.322], [1.509, 6.36, 12.091], [6.456, 7.503, 5.471], [4.24, 2.008, 13.791], [9.38, 5.759, 10.329], [7.07, 8.876, 7.685], [2.912, 10.178, 12.55], [5.022, 4.436, 10.647], [6.317, 4.706, 9.699], [9.564, 4.859, 11.661], [5.492, 2.122, 12.735], [9.639, 9.816, 10.538], [3.097, 2.569, 7.861], [2.08, 8.963, 5.665], [1.762, 10.338, 6.496], [2.645, 7.499, 6.147], [8.332, 1.097, 7.145], [2.472, 10.2, 7.939], [7.482, 9.965, 5.325], [10.321, 6.966, 8.195], [2.555, 8.896, 10.168], [4.007, 6.961, 5.457], [10.46, 6.876, 9.809], [5.897, 0.607, 12.205], [2.395, 1.121, 5.741], [9.329, 10.002, 8.967], [3.674, 4.461, 9.683], [0.201, 0.15, 6.825], [9.241, 6.435, 7.074], [7.943, 5.784, 7.765], [0.222, 2.172, 10.249], [3.154, 8.936, 8.673], [8.247, 9.832, 11.387], [2.428, 3.764, 8.86], [5.884, 4.93, 5.173], [5.563, 4.147, 21.811], [5.565, 7.648, 21.804], [8.09, 0.654, 22.005], [0.082, 7.605, 19.753], [8.088, 7.652, 22.002], [4.306, 0.647, 23.388], [8.196, 9.756, 18.763], [9.556, 4.15, 23.4], [2.836, 7.644, 21.995], [9.671, 9.395, 20.031], [5.788, 10.444, 15.273], [0.316, 0.66, 21.807], [4.158, 6.223, 19.81], [1.433, 5.8, 20.191], [4.308, 4.145, 23.394], [7.64, 2.381, 18.386], [7.929, 5.851, 18.192], [5.596, 2.399, 23.768], [1.08, 4.528, 17.978], [0.312, 4.147, 21.817], [9.556, 7.65, 23.389], [4.963, 0.115, 17.094], [0.087, 4.21, 19.691], [3.157, 2.393, 23.823], [1.639, 9.324, 20.085], [7.153, 5.722, 16.009], [0.348, 9.402, 23.751], [4.868, 6.803, 14.239], [1.725, 9.398, 22.284], [0.314, 7.646, 21.806], [2.84, 0.65, 21.998], [3.158, 9.395, 23.809], [9.026, 3.773, 14.905], [0.495, 0.547, 19.688], [5.391, 4.33, 19.694], [6.739, 2.646, 13.68], [8.407, 5.905, 23.822], [9.56, 0.651, 23.392], [5.567, 0.657, 21.809], [1.72, 2.397, 22.297], [9.404, 5.976, 19.725], [5.596, 9.398, 23.756], [6.548, 4.228, 17.989], [6.972, 5.9, 22.293], [2.394, 8.928, 17.631], [8.088, 4.151, 22.014], [8.882, 7.886, 18.062], [3.158, 5.9, 23.82], [7.071, 3.781, 15.378], [6.975, 9.402, 22.292], [1.108, 2.433, 20.114], [6.659, 0.442, 18.126], [7.822, 0.106, 15.292], [8.998, 3.934, 18.399], [4.305, 7.645, 23.383], [1.72, 5.895, 22.296], [8.409, 9.401, 23.82], [5.392, 7.773, 19.587], [0.347, 5.902, 23.768], [6.972, 2.401, 22.299], [6.755, 5.952, 20.02], [6.186, 7.199, 17.807], [6.87, 9.085, 20.101], [4.221, 9.206, 18.582], [2.081, 1.241, 14.994], [4.159, 7.934, 12.018], [3.767, 3.97, 18.68], [6.616, 2.661, 20.074], [8.408, 2.4, 23.827], [5.596, 5.899, 23.76], [0.348, 2.397, 23.771], [2.837, 4.146, 22.011], [5.198, 6.244, 16.105], [8.279, 4.495, 12.485], [3.618, 0.06, 14.28], [8.747, 2.592, 12.953], [1.587, 7.938, 12.472], [9.348, 0.954, 14.327], [9.067, 1.151, 19.177], [0.08, 4.143, 16.177], [3.325, 2.955, 15.455], [4.116, 1.797, 16.851], [3.493, 6.742, 17.008], [1.303, 7.35, 18.166], [2.682, 5.636, 18.508], [9.723, 5.979, 16.551], [9.608, 7.929, 16.118], [4.942, 4.243, 15.52], [8.213, 8.663, 14.967], [10.484, 2.291, 16.844], [3.48, 9.54, 16.073], [1.324, 0.133, 17.84], [0.399, 0.609, 15.947], [0.775, 9.012, 15.885], [9.053, 10.267, 16.847]]}, "structure_after_r2SCAN": {"cell_angstrom": [10.5, 10.5, 29.0], "elements": "Si Si O O O O O Si O O Si O O O Si O O O Si O O Si Si O O O O Si O O O O Si O Si O Si O Si O O O O O Si O Si Si Si O O Si Si O O O O O O Si O O O O O Si O Si Si O Si O O O O Hf O Hf Hf Hf O O O O O O Hf Hf Hf O O O Hf Hf Hf O O O O O Hf O O O O Hf Hf O O Hf O Hf O O O Hf Hf O O O Hf Hf O O Hf O Hf Hf O Hf O Hf O O O O O O O O O O O O Sn O Sc Sc O O O Sn Sn O O O Sn O Sn O O O O O Sn O O", "tags": "00011101010000001100100100011011000111101101111110000000010110110001011022212212211211211212211211212222111122221212121212111122212211111111222211111111111111111111111", "positions_angstrom": [[7.484, 8.54, 6.137], [7.099, 0.85, 6.125], [1.597, 6.34, 5.794], [4.975, 2.802, 11.205], [5.124, 5.266, 11.875], [7.844, 1.869, 11.22], [4.735, 9.194, 8.803], [2.799, 8.642, 11.656], [6.748, 2.186, 5.259], [0.078, 0.658, 10.919], [2.865, 2.581, 6.262], [6.34, 3.605, 7.369], [8.898, 7.745, 6.184], [1.711, 3.65, 5.825], [1.023, 4.974, 6.436], [5.766, 0.5, 7.025], [2.735, 5.56, 12.671], [10.196, 8.304, 10.577], [5.43, 6.338, 5.9], [4.28, 2.982, 5.622], [6.974, 1.836, 16.121], [6.027, 9.98, 8.276], [9.657, 0.68, 7.956], [10.059, 3.283, 11.325], [5.428, 6.012, 7.515], [2.886, 7.628, 7.751], [1.308, 4.886, 8.038], [4.197, 6.324, 12.645], [1.313, 6.278, 10.448], [9.919, 5.189, 6.244], [6.561, 0.259, 9.569], [0.065, 5.583, 12.609], [6.574, 5.019, 8.152], [10.076, 2.051, 8.75], [5.82, 3.424, 5.829], [1.634, 2.878, 9.986], [7.11, 0.478, 11.056], [1.461, 4.06, 15.022], [1.421, 6.293, 12.091], [6.456, 7.503, 5.471], [3.989, 1.902, 13.576], [9.32, 5.775, 10.281], [7.07, 8.876, 7.685], [3.053, 10.028, 12.364], [4.978, 4.309, 10.575], [6.288, 4.694, 9.694], [9.468, 4.866, 11.604], [5.283, 2.01, 12.576], [9.636, 9.819, 10.538], [3.097, 2.569, 7.861], [2.08, 8.963, 5.665], [1.762, 10.338, 6.496], [2.645, 7.499, 6.147], [8.332, 1.097, 7.145], [2.472, 10.2, 7.939], [7.482, 9.965, 5.325], [10.321, 6.966, 8.195], [2.443, 8.829, 10.098], [4.007, 6.961, 5.457], [10.427, 6.88, 9.805], [5.891, 0.511, 12.197], [2.395, 1.121, 5.741], [9.329, 10.003, 8.97], [3.639, 4.479, 9.639], [0.201, 0.15, 6.825], [9.241, 6.435, 7.074], [7.943, 5.784, 7.765], [0.195, 2.183, 10.257], [3.154, 8.936, 8.673], [8.237, 9.824, 11.38], [2.398, 3.758, 8.845], [5.884, 4.93, 5.173], [5.102, 3.926, 21.52], [5.104, 7.426, 21.514], [7.629, 0.433, 21.714], [-0.347, 7.406, 19.468], [7.626, 7.431, 21.711], [3.845, 0.426, 23.097], [7.77, 9.548, 18.496], [9.095, 3.928, 23.109], [2.375, 7.423, 21.704], [9.25, 9.191, 19.739], [5.432, 10.218, 15.128], [-0.145, 0.439, 21.516], [3.737, 5.99, 19.539], [1.012, 5.584, 19.908], [3.847, 3.924, 23.103], [7.246, 2.144, 18.13], [7.536, 5.658, 17.937], [5.135, 2.178, 23.477], [0.696, 4.32, 17.722], [-0.149, 3.926, 21.526], [9.095, 7.429, 23.098], [4.574, -0.071, 16.924], [-0.326, 3.998, 19.417], [2.696, 2.172, 23.532], [1.205, 9.102, 19.792], [6.805, 5.59, 15.825], [-0.113, 9.181, 23.46], [4.676, 6.835, 14.093], [1.264, 9.177, 21.993], [-0.147, 7.425, 21.516], [2.379, 0.429, 21.707], [2.696, 9.174, 23.518], [8.596, 3.629, 14.802], [0.084, 0.349, 19.398], [4.981, 4.108, 19.384], [6.457, 2.669, 13.507], [7.946, 5.684, 23.531], [9.099, 0.43, 23.101], [5.106, 0.436, 21.518], [1.259, 2.176, 22.006], [8.994, 5.772, 19.457], [5.135, 9.177, 23.465], [6.145, 3.974, 17.645], [6.511, 5.679, 22.003], [1.972, 8.73, 17.376], [7.627, 3.93, 21.723], [8.448, 7.672, 17.778], [2.697, 5.679, 23.529], [6.632, 3.611, 15.309], [6.514, 9.181, 22.001], [0.7, 2.225, 19.834], [6.219, 0.271, 17.996], [7.464, -0.103, 14.958], [8.588, 3.738, 18.128], [3.844, 7.424, 23.093], [1.259, 5.674, 22.005], [7.948, 9.18, 23.529], [4.933, 7.58, 19.345], [-0.114, 5.681, 23.477], [6.511, 2.18, 22.008], [6.323, 5.709, 19.721], [5.756, 7.039, 17.567], [6.447, 8.838, 19.825], [3.789, 9.013, 18.371], [1.732, 1.091, 14.729], [4.088, 7.649, 11.717], [3.38, 3.789, 18.307], [6.194, 2.463, 19.796], [7.947, 2.179, 23.537], [5.135, 5.678, 23.469], [-0.113, 2.176, 23.48], [2.376, 3.925, 21.72], [4.835, 6.135, 15.904], [8.148, 4.524, 12.369], [3.384, -0.042, 14.171], [8.523, 2.645, 12.888], [1.602, 7.865, 12.48], [9.059, 0.82, 14.134], [8.677, 0.942, 18.894], [-0.298, 3.963, 15.961], [2.947, 2.82, 15.181], [3.767, 1.603, 16.516], [3.079, 6.579, 16.745], [0.892, 7.141, 17.898], [2.272, 5.451, 18.223], [9.387, 5.81, 16.306], [9.206, 7.727, 15.839], [4.523, 4.161, 15.268], [7.882, 8.472, 14.623], [10.128, 2.099, 16.611], [3.103, 9.364, 15.872], [0.92, -0.054, 17.561], [0.032, 0.447, 15.66], [0.359, 8.836, 15.65], [8.573, 10.038, 16.577]]}, "run_times": ["melt and quench of 2 cells with the learned potential PET-MAD, 64 runs (167 atoms): 2,119 to 5,516 s each on 4 vCPUs (AMD EPYC, Intel Xeon).", "r²SCAN relaxation, 127 runs (167 atoms): 116 to 1,240 s each on 16 vCPUs (AMD EPYC, Intel Xeon).", "HSE06 single point, 4 runs (167 atoms): 439 to 842 s each on 16 vCPUs (AMD EPYC, Intel Xeon)."]}